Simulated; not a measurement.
{"formula": "NiTe2", "space_group": "P-3m1", "property": "sound speeds, the Debye temperature, and rough estimates of the thermal conductivity", "method": {"name": "Christoffel's equation for sound, starting from the crystal as relaxed in AM05", "program": "VASP 6.6.1", "run_in": "AM05", "by_quantity": ["Debye temperature, longitudinal speed of sound, transverse speed of sound: AM05, from the elastic constants"], "in_general": "The elastic constants, from strained cells in the ground state's own method, give the speeds and the Debye temperature. Cahill's model gives the conductivity of a glass, and Slack's formula a rough one for the crystal, with no scattering calculated and the anharmonicity guessed from Poisson's ratio. In our test on 51 measured crystals, with r²SCAN's elastic constants, Slack's was typically off by a factor of 2.6, either way. The ground state's own program gives the stresses. Our own scripts fit the elastic constants to them, and apply the published formulas.", "caveats": ["AM05 has no long-range dispersion forces, so any speed that rests on contacts between neutral layers, chains or molecules is unsure."]}, "notes": ["AM05 has no long-range dispersion forces, so any speed that rests on contacts between neutral layers, chains or molecules is unsure."], "values": {"longitudinal_sound_speed_of_a_polycrystal_in_km/s": 3.56, "shear_sound_speed_of_a_polycrystal_in_km/s": 1.96, "Debye_mean_of_the_sound_speeds_in_km/s": 2.13, "highest_sound_speed_in_any_direction_in_km/s": 4.16, "lowest_sound_speed_in_any_direction_in_km/s": 1.59, "acoustic_impedance_of_a_polycrystal_in_MRayl": 28.3, "Debye_temperature_from_the_elastic_constants_in_K": 227, "least_lattice_thermal_conductivity_at_300_K_by_Cahill's_model_in_W/(m_K)": 0.51, "lattice_thermal_conductivity_at_300_K_by_Slack's_formula_in_W/(m_K)": null}, "structure": {"cell": {"a": 3.831, "c": 5.148}, "sites": [["Ni", "1a", 0, 0, 0], ["Te", "2d", "1/3", "2/3", 0.2504]], "relaxed_in": "AM05", "starting_structure": "a measured one from the Crystallography Open Database"}, "notes_on_the_results": {"notes": ["Sound, from the elastic constants by VASP's AM05: in a polycrystal 3.56 km/s lengthwise and 1.96 in shear, from a bulk modulus of 60.2 GPa, a shear modulus of 30.5 GPa and a density of 7.97 g/cm³. Its acoustic impedance is 28.3 MRayl.", "The three waves' speeds in km/s are 4.12, 2.43 and 1.59 along a; 2.97, 1.71 and 1.71 along c. Over all directions they range from 1.59 to 4.16.", "Debye temperature: 227 K, from a mean speed of 2.13 km/s, which is over the single crystal's directions and weights the slowest waves most.", "Cahill's model gives 0.51 W/(m K) at 300 K for the conductivity that its lattice would have as a glass, which is roughly the least that it could have.", "In AM05 it is a metal, whose electrons carry and scatter heat, so Slack's estimate is left out."]}, "run_times": {"this_calculation": ["The learned potential PET-OMat, finite-difference Hessian to precondition DFT's relaxation, 4 runs (3 atoms): 8 to 9 s each on 4 vCPUs (Intel Xeon), summing to 34 s.", "VASP, AM05 relaxation in a fixed cell for the elastic constants, 4 runs (3 atoms, 5,054 k-points): from 5.8 min (3 steps) to 8.7 min (4 steps) on 16 vCPUs, summing to 29 min.", "Together these used 7.7 vCPU-hours."]}}